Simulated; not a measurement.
{"formula": "AmClF", "space_group": "P4/nmm", "property": "relaxed structure and formation energy", "method": {"name": "r²SCAN", "program": "dft", "known_error": "On compounds of Pa to Cm in our tests, with or without rVV10, it missed over 50 measured formation enthalpies by 0.07 to 0.08 eV per atom and 147 volumes by 2.2% on average."}, "notes": ["DFT took every step of the relaxation. No distortion of lower symmetry was looked for, except any that an order of spins or orbitals brings, so the crystal may be unstable against one.", "The values with spin–orbit coupling rest on a further run, with no atom moved and the spins started along c. All the others leave it out. With Pa to Cm we haven't tested the coupling's effect on the formation energy against measurement, and it can differ much between functionals and between programs.", "The hull is built from a list of measured and predicted phases of these elements, in the same method. Most of those were relaxed by a learned potential and then loosely by DFT, which in a few left the potential's cell as it was.", "In our tests the cohesive energies of Th to Cm missed by up to 1 eV per atom.", "The density takes Am's mass number as 243.", "Our list of phases has no other structure of this formula, so none was compared.", "Nearly all the compounds of Am from which the hull is built are copies of like elements' compounds, so a missing competing phase is likelier than usual.", "In our tests against measurement, r²SCAN bound trivalent americium too weakly, by about 0.8 eV for each Am atom, and tetravalent by 0.4. So it can make americium divalent where it really isn't.", "Americium has no stable isotope, so this crystal is radioactive.", "Its gap is called direct or indirect in the zone of the magnetic cell, which is twice as large as the crystal's primitive cell and folds its bands. r²SCAN puts the filled 5f levels of americium too high and the empty ones too low, so the real gap may be much wider than r²SCAN's, as it was by 1.5 to 2 eV in our tests of three dioxides.", "With spin–orbit coupling a gap in r²SCAN is usually too narrow, so it needn't be nearer the real one than the gap without.", "r²SCAN can choose the wrong magnetic order, or give one to a crystal that really has none."], "values": {"formation_energy_eV_per_atom": -3.234, "energy_above_hull_meV_per_atom": 0, "cohesive_energy_eV_per_atom": 4.72, "band_gap_eV": 1.26, "gap_is_direct": false, "least_direct_gap_eV": 1.32, "density_g_per_cm3": 8.38, "volume_Å3_per_atom": 19.66, "magnetic_order": "antiferromagnetic", "kind_of_order_is_decided_in_this_method": true, "net_moment_μB_per_formula_unit": 0.0, "formation_energy_with_spin_orbit_eV_per_atom": -3.157, "band_gap_with_spin_orbit_eV": 0.72, "dimensions_of_bonding": 3, "is_polar": false, "nearest_neighbours_Å": {"Am–F": 2.53, "Am–Cl": 3.04}, "neighbours": {"Am": "4 F at 2.53 Å and 5 Cl (1 at 3.04 and 4 at 3.07 Å)", "Cl": "5 Am (1 at 3.04 and 4 at 3.07 Å)", "F": "4 Am at 2.53 Å"}, "lowest_mixture_of_other_formulas": [{"formula": "Am12Cl5F19", "space_group": "P-62m", "share_of_atoms": 0.632, "formation_energy_eV_per_atom": -3.562, "structure_is_by_analogy": true}, {"formula": "AmCl2", "space_group": "Pnma", "share_of_atoms": 0.368, "formation_energy_eV_per_atom": -2.517, "structure_is_by_analogy": true}], "energy_above_that_mixture_meV_per_atom": -57}, "structure": {"origin_choice": 2, "cell": {"a": 4.1, "c": 7.016}, "sites": [["Am", "2c", 0.25, 0.25, 0.2119], ["Cl", "2c", 0.25, 0.25, 0.6457], ["F", "2a", 0.75, 0.25, 0]], "relaxed_in": "r²SCAN", "before_relaxation": {"source": "a guess, made by putting other elements into another crystal's structure, with its cell estimated from like compounds, by learned potentials and a fit to DFT's volumes", "left_out_as_compressed": true, "compared_with": "the relaxed cell, which is over 3% larger"}}, "notes_on_the_results": {"notes": ["Through its 5 Cl and 4 F, Am shares faces with 4 Am, edges with 8 Am, and corners with 4 Am.", "The formation energy is relative to distorted double hcp Am (antiferromagnetic in r²SCAN, unlike the real metal), Cl₂ molecules and F₂ molecules.", "The relaxed crystal is itself among the listed phases, one built by analogy with a form of EuClF."]}, "run_times": {"relaxation_and_ground_state": ["r²SCAN single point, 11 runs (spin-polarised): from 9 s (6 atoms, 64 k-points, light settings) to 35 s (6 atoms, 384 k-points) on 4 vCPUs (Intel Xeon), summing to 3.0 min.", "r²SCAN single point (12 atoms, 192 k-points, spin-polarised): 40 s on 16 vCPUs (Intel Xeon).", "r²SCAN relaxation (6 atoms, 96 k-points, spin-polarised, 7 steps): 82 s on 4 vCPUs (Intel Xeon).", "r²SCAN single point with band energies, 2 runs (12 atoms, 192 k-points, spin-polarised): 41 s (bands at 72 k-points) and 41 s (bands at 28 k-points) on 16 vCPUs (Intel Xeon).", "r²SCAN single point with band energies (12 atoms, 36 k-points, bands at 14 k-points, spin-polarised): 64 s on 4 vCPUs (Intel Xeon).", "r²SCAN+SOC single point with band energies, 2 runs (12 atoms, 36 k-points): 1.9 min (bands at 14 k-points) and 4.5 min (with a search for the band edges over many further k-points) on 16 vCPUs (Intel Xeon).", "Together these used 2.6 vCPU-hours."]}}